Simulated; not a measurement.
{"formula": "KNiPO4·H2O", "space_group": "Pmn2_1", "property": "phonon spectrum", "method": {"name": "harmonic phonons by finite displacements in r²SCAN+U", "program": "Our DFT code for the forces and phonopy 4.13 for the interpolation, with our own scripts for the force constants and sums", "known_error": "In our tests of r²SCAN, 11 of 136 crystals with a measured structure had an imaginary mode, and in 7 crystals whose lowest mode was at 20i to 73i cm⁻¹, VASP's lay within 9 cm⁻¹ of it."}, "notes": ["The force constants are from frozen waves at 8 distinct wavevectors, on a superlattice that is at least 9 Å across.", "Its magnetic state has less symmetry than its space group, as has any distortion that comes with it, which can split modes, and where it makes two kinds of one named point, the softer is listed.", "The LO–TO splitting is from Born charges and ε∞ found by perturbation theory in our DFT code with PBEsol+U, on the crystal as relaxed in PBEsol+U, with a U of 6.2 eV on Ni, so the longitudinal modes and the highest frequency are less sure than the rest.", "The optical frequencies at Γ are without the shift of the longitudinal modes.", "The zone's boundary is listed only where a wave doubles the cell.", "The dispersion's lines are in the reciprocal axes of the conventional cell, and run from Γ up to the wave that doubles the primitive cell. A point with * is interpolated, which is least sure for the lowest branches, and can make a real mode imaginary. At ζ = 0 the longitudinal modes have their shift for that direction. On a superlattice under 10 Å across, a low mode with * can be off by half or more, as one was in our test of HfVGe. The moments make some equivalent directions unlike. Each line is only one of those, and its indices don't say which.", "A negative frequency is an imaginary one.", "Wavevectors q are in the reciprocal axes of the conventional cell.", "The remaining notes are on the crystal's structure and ground state.", "In our tests on oxides of divalent Mn or Ni, the gap in r²SCAN with a U was mostly too narrow, by up to 1.8 eV.", "r²SCAN+U can choose the wrong magnetic order, or give one to a crystal that really has none."], "caution": "Some of these results are doubtful; see the notes after them.", "values": {"has_imaginary_modes": true, "most_imaginary_frequency_cm-1": -127, "most_imaginary_at": "q = (0, 1/2, 1/2)", "highest_frequency_cm-1": 3575, "optical_frequencies_at_gamma_cm-1": [90, 100, 114, 117, 118, 133, 134, 151, 167, 170, 172, 175, 184, 185, 203, 217, 225, 232, 245, 261, 263, 270, 277, 290, 306, 320, 333, 336, 337, 437, 437, 452, 469, 549, 554, 555, 555, 610, 626, 867, 872, 877, 878, 907, 913, 919, 926, 1028, 1038, 1101, 1152, 1560, 1567, 3515, 3521, 3543, 3545], "highest_longitudinal_frequency_at_gamma_cm-1": 3575, "frequencies_at_zone_boundary_cm-1": {"q = (0, 1/2, 1/2)": [-127, -127, 80, 80, 108, 108, 126, 126, 148, 148, 156, 156, 173, 173, 196, 196, 222, 222, 235, 235, 240, 240, 260, 260, 267, 267, 275, 275, 324, 324, 337, 337, 444, 444, 480, 480, 546, 546, 558, 558, 626, 626, 876, 876, 878, 878, 918, 918, 921, 921, 1075, 1075, 1122, 1122, 1578, 1578, 3523, 3523, 3545, 3545], "q = (0, 0, 1/2)": [-126, -126, 95, 95, 108, 108, 119, 119, 145, 145, 155, 155, 168, 168, 196, 196, 218, 218, 235, 235, 239, 239, 264, 264, 268, 268, 276, 276, 328, 328, 337, 337, 444, 444, 478, 478, 546, 546, 558, 558, 627, 627, 871, 871, 878, 878, 918, 918, 921, 921, 1078, 1078, 1120, 1120, 1578, 1578, 3523, 3523, 3545, 3545], "q = (0, 1/2, 0)": [30, 46, 76, 76, 90, 102, 110, 133, 143, 151, 159, 162, 165, 169, 170, 183, 189, 202, 216, 225, 239, 245, 262, 264, 269, 279, 290, 303, 321, 333, 336, 357, 437, 437, 454, 468, 549, 554, 556, 566, 610, 630, 873, 878, 878, 882, 907, 920, 926, 928, 1029, 1041, 1152, 1163, 1561, 1566, 3516, 3520, 3543, 3545], "q = (1/2, 0, 0)": [42, 44, 86, 86, 110, 110, 122, 122, 130, 130, 166, 166, 177, 177, 205, 206, 225, 225, 238, 240, 249, 249, 260, 261, 279, 279, 304, 304, 325, 326, 338, 338, 437, 438, 459, 460, 546, 546, 563, 563, 622, 622, 871, 871, 882, 882, 913, 913, 966, 966, 1043, 1043, 1117, 1117, 1546, 1546, 3516, 3516, 3564, 3564], "q = (1/2, 1/2, 0)": [51, 53, 87, 87, 108, 108, 121, 122, 136, 136, 159, 159, 186, 186, 198, 199, 226, 227, 239, 240, 247, 247, 259, 260, 278, 278, 300, 300, 326, 326, 339, 339, 438, 439, 461, 462, 546, 547, 561, 561, 623, 623, 876, 876, 882, 882, 913, 913, 960, 960, 1041, 1041, 1123, 1123, 1546, 1546, 3515, 3515, 3562, 3562], "q = (1/2, 0, 1/2)": [79, 79, 110, 110, 129, 129, 142, 142, 148, 148, 166, 166, 183, 183, 188, 188, 205, 205, 221, 221, 239, 239, 265, 265, 274, 274, 298, 298, 333, 333, 376, 376, 450, 450, 484, 484, 540, 540, 560, 560, 624, 624, 870, 870, 881, 881, 906, 906, 940, 940, 1065, 1065, 1118, 1118, 1543, 1543, 3520, 3520, 3550, 3550], "q = (1/2, 1/2, 1/2)": [88, 88, 110, 110, 119, 119, 138, 138, 161, 161, 171, 171, 187, 187, 190, 190, 198, 198, 216, 216, 238, 238, 266, 266, 274, 274, 294, 294, 336, 336, 374, 374, 452, 452, 480, 480, 541, 541, 560, 560, 624, 624, 874, 874, 881, 881, 906, 906, 941, 941, 1065, 1065, 1117, 1117, 1543, 1543, 3520, 3520, 3549, 3549]}, "dispersion_cm-1": {"(ζ, 0, 0)": {"ζ = 0": [0, 0, 0, 91, 100, 114, 117, 118, 134, 151, 163, 167, 170, 172, 175, 184, 187, 203, 217, 232, 245, 247, 261, 263, 270, 277, 306, 307, 320, 333, 337, 356, 437, 437, 452, 469, 549, 554, 555, 567, 610, 626, 867, 872, 878, 881, 913, 919, 926, 987, 1028, 1038, 1101, 1152, 1560, 1567, 3515, 3521, 3545, 3574], "ζ = 1/4*": [-39, 40, 90, 95, 100, 113, 114, 117, 124, 144, 152, 167, 179, 184, 188, 202, 214, 214, 217, 226, 248, 258, 260, 262, 273, 283, 297, 300, 317, 330, 341, 353, 435, 440, 453, 465, 548, 550, 559, 566, 615, 625, 869, 872, 881, 882, 912, 916, 941, 981, 1036, 1041, 1105, 1139, 1552, 1557, 3515, 3518, 3552, 3572], "ζ = 1/2": [42, 44, 86, 86, 110, 110, 122, 122, 130, 130, 166, 166, 177, 177, 205, 206, 225, 225, 238, 240, 249, 249, 260, 261, 279, 279, 304, 304, 325, 326, 338, 338, 437, 438, 459, 460, 546, 546, 563, 563, 622, 622, 871, 871, 882, 882, 913, 913, 966, 966, 1043, 1043, 1117, 1117, 1546, 1546, 3516, 3516, 3564, 3564]}, "(0, ζ, 0)": {"ζ = 0": [0, 0, 0, 90, 100, 114, 117, 121, 133, 151, 161, 167, 170, 175, 178, 185, 186, 203, 217, 225, 232, 245, 261, 264, 270, 277, 290, 309, 320, 333, 337, 355, 437, 437, 452, 469, 549, 555, 555, 565, 610, 630, 867, 877, 878, 884, 907, 919, 926, 927, 1028, 1041, 1152, 1159, 1560, 1567, 3515, 3521, 3543, 3545], "ζ = 1/4*": [20, 30, 49, 84, 97, 106, 111, 128, 144, 152, 155, 168, 169, 171, 172, 182, 187, 203, 216, 225, 239, 243, 262, 264, 270, 278, 290, 306, 321, 333, 337, 356, 437, 437, 453, 469, 549, 554, 556, 565, 610, 630, 870, 877, 878, 883, 907, 920, 926, 928, 1028, 1041, 1152, 1161, 1560, 1567, 3516, 3521, 3543, 3545], "ζ = 1/2": [30, 46, 76, 76, 90, 102, 110, 133, 143, 151, 159, 162, 165, 169, 170, 183, 189, 202, 216, 225, 239, 245, 262, 264, 269, 279, 290, 303, 321, 333, 336, 357, 437, 437, 454, 468, 549, 554, 556, 566, 610, 630, 873, 878, 878, 882, 907, 920, 926, 928, 1029, 1041, 1152, 1163, 1561, 1566, 3516, 3520, 3543, 3545]}, "(0, 0, ζ)": {"ζ = 0": [0, 0, 0, 90, 101, 114, 118, 121, 133, 134, 151, 167, 170, 172, 175, 184, 185, 203, 217, 225, 242, 245, 263, 270, 277, 290, 305, 306, 322, 333, 337, 337, 437, 437, 455, 469, 553, 554, 555, 555, 626, 637, 868, 872, 877, 878, 907, 913, 924, 926, 1038, 1092, 1101, 1159, 1567, 1583, 3521, 3533, 3543, 3545], "ζ = 1/4*": [-87, -54, 62, 88, 89, 113, 113, 128, 130, 139, 143, 166, 169, 173, 188, 197, 201, 204, 216, 229, 238, 244, 259, 269, 274, 282, 289, 291, 328, 335, 335, 338, 440, 441, 466, 475, 545, 552, 556, 557, 628, 633, 869, 872, 877, 878, 912, 915, 922, 925, 1056, 1090, 1105, 1144, 1571, 1582, 3521, 3529, 3544, 3545], "ζ = 1/2": [-126, -126, 95, 95, 108, 108, 119, 119, 145, 145, 155, 155, 168, 168, 196, 196, 218, 218, 235, 235, 239, 239, 264, 264, 268, 268, 276, 276, 328, 328, 337, 337, 444, 444, 478, 478, 546, 546, 558, 558, 627, 627, 871, 871, 878, 878, 918, 918, 921, 921, 1078, 1078, 1120, 1120, 1578, 1578, 3523, 3523, 3545, 3545]}}, "density_of_states": {"bin_width_cm-1": 200, "percent_of_modes": [25, 27, 13, 3, 13, 7, 0, 3, 0, 0, 0, 0, 0, 0, 0, 0, 0, 7], "percent_imaginary": 1.0}, "mean_frequency_cm-1": null, "zero_point_energy_meV_per_atom": null, "vibrational_entropy_J_per_K_mol_atoms": null, "isochoric_heat_capacity_J_per_K_mol_atoms": null}, "structure": {"cell": {"a": 5.544, "b": 8.208, "c": 4.723}, "sites": [["K", "2a", 0, 0.0459, 0], ["Ni", "2a", 0, 0.4837, 0.1341], ["H", "4b", 0.1403, 0.308, 0.5515], ["P", "2a", 0, 0.7104, 0.5596], ["O", "2a", 0, 0.2911, 0.4296], ["O", "2a", 0, 0.6814, 0.8792], ["O", "2a", 0, 0.8916, 0.4966], ["O", "4b", 0.2221, 0.6243, 0.4155]], "relaxed_in": "r²SCAN+U (U = 2.4 eV on Ni)", "starting_structure": "a calculated one from the Materials Project"}, "ground_state": {"method": "r²SCAN+U", "program": "our DFT code", "energy_above_hull_meV_per_atom": 0, "magnetic_order": "antiferromagnetic"}, "notes_on_the_results": {"notes": ["There are imaginary modes at 2 of the 8 wavevectors that were calculated. The lowest calculated mode is 127i cm⁻¹ at q = (0, 1/2, 1/2). It has 45% of its kinetic energy on H and 43% on O. H moves furthest. So the crystal would distort at 0 K, unless zero-point motion prevents it. Heat can make such a structure stable, which harmonic phonons can't show.", "The sums over the modes don't count as values, since they need every mode to be real. With every imaginary mode, which is 1.0% of all, taken as a real one of the same size, the sums over the zone give a mean frequency of 677 cm⁻¹, a zero-point energy of 125.9 meV per atom, and at 298 K an entropy of 17.2 and a heat capacity of 15.7 J/(K·mol of atoms). The lowest gap in the spectrum runs from 376 to 435 cm⁻¹.", "The forces are those of its calculated antiferromagnetic order at 0 K."]}, "run_times": {"this_property": ["Our DFT code, r²SCAN+U single point, 271 runs (spin-polarised): from 16 s (40 atoms, 32 k-points) to 45 s (80 atoms, 16 k-points) on 16 vCPUs, summing to 2.3 h.", "Our DFT code, PBEsol+U single point (40 atoms, 24 k-points, spin-polarised): 31 s on 4 vCPUs (AMD EPYC).", "Our DFT code, PBEsol+U single point (40 atoms, 100 k-points, spin-polarised): 32 s on 16 vCPUs (AMD EPYC).", "Our DFT code, PBEsol+U relaxation (40 atoms, 24 k-points, spin-polarised, 7 steps): 25 s on 16 vCPUs (AMD EPYC).", "Our DFT code, PBEsol+U single point with band energies, 2 runs (40 atoms, 100 k-points, spin-polarised): 39 s (bands at 15 k-points) and 72 s (bands at 72 k-points) on 16 vCPUs (AMD EPYC).", "Our DFT code, PBEsol+U DFPT permittivity and Born charges with their ground state (40 atoms, 30 k-points, further k-points of its own for the field's response, spin-polarised): 68 s on 16 vCPUs (AMD EPYC).", "phonopy, phonon spectrum and thermal properties from given force constants (20 atoms): 10 s on 4 vCPUs (Intel Xeon).", "phonopy, phonon density of states from given force constants (20 atoms): 5 s on 4 vCPUs (Intel Xeon).", "phonopy, phonon dispersion from given force constants (20 atoms): 2 s on 4 vCPUs (Intel Xeon).", "Together these used 37 vCPU-hours."]}}